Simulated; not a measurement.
{"formula": "TiMnFeSb", "space_group": "F-43m", "property": "Mössbauer parameters", "of": {"nucleus": "121Sb"}, "method": {"name": "r²SCAN", "program": "dft", "known_error": "In our tests its isomer shifts missed 16 measured ones by 0.5 mm/s on average, and its quadrupole couplings missed 83 measured ones of various elements, three of them Sb's, by 10% in the median."}, "notes": ["The parameters are for atoms at rest. Velocities are for the γ ray of 37.13 keV.", "The hyperfine field rests on the calculated magnetic order, leaves out its orbital and dipolar parts, and isn't given as a value. At Sb in Pd₂MnSb it was 15% too large (Phys. Rev. C 13, OSTI 7362589).", "The isomer shift is against InSb, from the density at the nucleus by a straight line that is fitted to the measured shifts of 16 sites. In our tests that line put InSb itself at +0.47 mm/s, and not at zero. How well it ranks similar crystals hasn't been tested.", "The values leave out spin–orbit coupling.", "The remaining notes are on the crystal's structure and ground state.", "r²SCAN puts the magnetic metals Cr, Fe and Co too low in energy beside many of their compounds, so one that has been made can seem unstable, most of all where that element is among its competing phases.", "r²SCAN can give a metal moments that are too large, or that the real one lacks, and can choose the wrong order."], "structure": {"cell": {"a": 6.253}, "sites": [["Ti", "4a", 0, 0, 0], ["Mn", "4c", 0.25, 0.25, 0.25], ["Fe", "4d", 0.75, 0.75, 0.75], ["Sb", "4b", 0.5, 0.5, 0.5]], "relaxed_in": "r²SCAN", "starting_structure": "a calculated one from the Open Quantum Materials Database"}, "values": {"sites": {"Sb": {"isomer_shift_mm_per_s": 3.58, "quadrupole_coupling_mm_per_s": 0, "contact_hyperfine_field_T": null}}}, "ground_state": {"method": "r²SCAN", "program": "dft", "energy_above_hull_meV_per_atom": 170, "magnetic_order": "ferrimagnetic"}, "notes_on_the_results": {"notes": ["At Sb the calculation gives a contact hyperfine field of +33.3 T, counted as positive along the crystal's net spin moment.", "By Löwdin's projections, Sb's valence shell holds 1.52 s and 3.95 p electrons. These counts move charge from anions to cations, so they compare only between sites with like neighbours, and to about 0.03 electron. In a few test crystals an s electron was worth about −19 mm/s of shift, and a p electron +1."]}, "run_times": {"this_property": ["r²SCAN single point with electric field gradients (4 atoms, 25×25×25 k-mesh, spin-polarised): 50 s on 16 vCPUs (AMD EPYC).", "r²SCAN single point with electric field gradients (4 atoms, 19×19×19 k-mesh, spin-polarised): 87 s on 4 vCPUs (AMD EPYC).", "r²SCAN single point (4 atoms, 15×15×15 k-mesh, spin-polarised): 53 s on 4 vCPUs (AMD EPYC).", "Together these used 23 vCPU-minutes."]}}